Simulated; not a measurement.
{"formula": "Ba2MnSi2O7", "space_group": "P-42_1m", "property": "lattice thermal conductivity", "of": {"temperature_K": 300}, "method": {"name": "the phonons' Boltzmann equation with three-phonon, four-phonon and isotope scattering but none by spins, and wave-like tunnelling between branches, on forces from r²SCAN+U", "program": "The DFT code, phono3py 4.13 and FourPhonon 1.3, with our own scripts for the force constants", "known_error": "In our test of r²SCAN near 300 K on 44 crystals that are bonded in three dimensions, it lay typically 13% above single crystals' measured values and 50% above polycrystals', and one in ten was off by a factor of 2. None of those was a metal or a magnet, or held hydrogen."}, "notes": ["The crystal is taken as perfectly ordered, and any mixing of its elements on one kind of site, as in a solid solution, would usually lower the conductivity, and greatly if their masses differ widely.", "The conductivity is a mean over directions, for the perfect lattice as it is at 0 K, whether or not that survives to this temperature.", "The force constants were fitted to the forces in 58 randomly displaced supercells, with Born charges found by perturbation theory with PBEsol+U, on the crystal as relaxed in that, with a U of 3.9 eV on Mn.", "The forces are those of the antiferromagnetic state that was calculated, at 0 K. Heat that the spins carry is left out, and so is their scattering of phonons. That scattering would lower the lattice's part, above all where the spins are disordered. In our test at 300 K, MnF₂, MnO and MnTe, and NiO and Fe₂O₃ with a U, came out at 0.7 to 1.4 times their measured conductivities, but Cr₂O₃ at 3.4 times.", "The strongest bonds set the cubic forces' share, which says little of a loosely held atom.", "The carriers' medians are weighted by the heat that each mode carries, and that of the free path needn't be the product of the other two. These medians follow whichever modes still carry the heat, so more scattering can raise them.", "Branches are counted from the lowest at each wavevector.", "The phonons' mesh has 225 wavevectors, and a listed mode's share of the heat is that of all its equivalent wavevectors together. The modes nearest Γ also stand for the longer waves that the mesh misses, so their shares, and those of the lowest frequencies, depend on the mesh.", "Tunnelling between branches is in the conductivity, and is left out of the shares of the heat and of the medians.", "An element's sites are numbered in the order in which the structure lists them.", "The heat capacity and the diffusivity too are the vibrations' alone.", "Wavevectors q are in the reciprocal axes of the conventional cell.", "The remaining notes are on the crystal's structure and ground state.", "In our tests on oxides of divalent Mn or Ni, the gap in r²SCAN with a U was mostly too narrow, by up to 1.8 eV.", "r²SCAN+U can choose the wrong magnetic order, or give one to a crystal that really has none."], "values": {"conductivity_W_per_m_K": 2.5, "conductivity_by_axis_W_per_m_K": {"a": 2.7, "b": 2.7, "c": 2.1}, "isotopically_pure_conductivity_W_per_m_K": 2.5, "conductivity_in_100_nm_grains_W_per_m_K": 1.7, "conductivity_by_axis_within_one_100_nm_grain_W_per_m_K": {"a": 1.8, "b": 1.8, "c": 1.5}, "frequency_below_which_heat_is_carried_in_100_nm_grains_cm-1": {"50%": 52, "90%": 237}, "percent_of_heat_by_the_lowest_three_branches_in_100_nm_grains": 66, "lattice_thermal_diffusivity_mm2_per_s": 1.3, "isochoric_heat_capacity_MJ_per_m3_K": 1.92, "heat_carriers": {"median_free_path_nm": 41, "median_speed_km_per_s": 2.5, "median_lifetime_ps": 17, "percent_of_heat_capacity_that_carries_half_the_heat": 0.42}, "frequency_below_which_heat_is_carried_cm-1": {"50%": 42, "90%": 153}, "percent_of_heat_by_frequency_cm-1": {"0 to 50": 63, "50 to 100": 23, "100 to 150": 4, "150 to 200": 2, "200 to 250": 2, "250 to 300": 1, "over 300": 5}, "percent_of_heat_by_branch": {"1": 29, "2": 30, "3": 18, "4": 4, "5": 1, "6": 1, "7 to 72": 16}, "modes_that_carry_the_most_heat": [{"branch": 2, "at": "q = (1/5, 0, 0)", "equivalent_wavevectors": 4, "frequency_cm-1": 25, "speed_km_per_s": 3.0, "lifetime_ps": 68, "percent_of_heat": 10.5}, {"branch": 1, "at": "q = (1/5, 0, 1/9)", "equivalent_wavevectors": 8, "frequency_cm-1": 28, "speed_km_per_s": 2.5, "lifetime_ps": 46, "percent_of_heat": 8.1}, {"branch": 3, "at": "q = (1/5, 0, 0)", "equivalent_wavevectors": 4, "frequency_cm-1": 43, "speed_km_per_s": 4.7, "lifetime_ps": 20, "percent_of_heat": 7.7}, {"branch": 2, "at": "q = (1/5, 0, 1/9)", "equivalent_wavevectors": 8, "frequency_cm-1": 32, "speed_km_per_s": 2.8, "lifetime_ps": 20, "percent_of_heat": 4.5}, {"branch": 3, "at": "q = (0, 0, 1/9)", "equivalent_wavevectors": 2, "frequency_cm-1": 36, "speed_km_per_s": 5.2, "lifetime_ps": 21, "percent_of_heat": 4.0}, {"branch": 1, "at": "q = (1/5, 1/5, 0)", "equivalent_wavevectors": 4, "frequency_cm-1": 30, "speed_km_per_s": 2.4, "lifetime_ps": 39, "percent_of_heat": 3.4}, {"branch": 2, "at": "q = (1/5, 1/5, 1/9)", "equivalent_wavevectors": 8, "frequency_cm-1": 37, "speed_km_per_s": 2.5, "lifetime_ps": 21, "percent_of_heat": 3.4}, {"branch": 1, "at": "q = (1/5, 0, 0)", "equivalent_wavevectors": 4, "frequency_cm-1": 24, "speed_km_per_s": 2.9, "lifetime_ps": 20, "percent_of_heat": 3.0}], "heat_capacity_weighted_anharmonic_linewidth_percent_of_frequency": 2.7, "cubic_forces_at_classical_thermal_displacements_percent_of_harmonic": 15, "four_phonon_percent_of_heat_carrying_phonons_scattering": 7, "tunnelling_percent_of_conductivity": 12}, "structure": {"cell": {"a": 8.354, "c": 5.385}, "sites": [["Ba", "4e", 0.1655, 0.6655, 0.4902], ["Mn", "2a", 0, 0, 0], ["Si", "4e", 0.3652, 0.8652, 0.047], ["O", "2c", 0, 0.5, 0.86], ["O", "4e", 0.3603, 0.8603, 0.7492], ["O", "8f", 0.0768, 0.2006, 0.8158]], "relaxed_in": "r²SCAN+U (U = 1.7 eV on Mn)", "starting_structure": "a calculated one from the Open Quantum Materials Database"}, "ground_state": {"method": "r²SCAN+U", "program": "dft", "energy_above_hull_meV_per_atom": 0, "magnetic_order": "antiferromagnetic"}, "notes_on_the_results": {"notes": ["The conductivity would be 7% higher without four-phonon scattering, and unchanged in the relaxation-time approximation.", "Our own correction for the longest sound waves, which phono3py's mesh samples poorly, gives 19% of the conductivity.", "The grains' walls are taken to scatter every phonon. The conductivity in grains includes 0.29 W/(m K) of tunnelling, which was calculated again with the walls' scattering added to the modes' widths. The values by axis within one grain include tunnelling.", "Tunnelling isn't calculated again for the mean values without four-phonon scattering and with one isotope of each element, but is held at 0.29 W/(m K).", "By the fitted force constants, the lowest optical mode at Γ is 60 cm⁻¹, moving the atoms mostly perpendicular to c, with 91% of its kinetic energy on Ba; and the lowest mode of the waves that double the cell, at X, is 54 cm⁻¹, moving the atoms mostly perpendicular to c, with 67% of its kinetic energy on Ba and 17% on O (10% on O3). A mode can be low because its atoms are heavy, so these shares needn't show which atom is held most loosely.", "A separate calculation of its harmonic spectrum, by frozen waves, found no imaginary mode at its own wavevectors."]}, "run_times": {"this_property": ["Drawing of randomly displaced supercells: 2 s on 4 vCPUs (AMD EPYC).", "r²SCAN+U single point, 62 runs (spin-polarised): from 13 s (72 atoms, 3 k-points) to 60 s (120 atoms, 2×2×2 k-mesh) on 16 vCPUs (AMD EPYC), summing to 25 min.", "PBEsol+U single point (24 atoms, 24 k-points, spin-polarised): 20 s on 4 vCPUs (AMD EPYC).", "PBEsol+U single point (24 atoms, 175 k-points, spin-polarised): 18 s on 16 vCPUs (AMD EPYC).", "PBEsol+U relaxation (24 atoms, 24 k-points, spin-polarised, 6 steps): 14 s on 16 vCPUs (AMD EPYC).", "PBEsol+U single point with band energies, 2 runs (24 atoms, 175 k-points, spin-polarised): 21 s (bands at 6 k-points) and 32 s (bands at 43 k-points) on 16 vCPUs (AMD EPYC).", "PBEsol+U DFPT permittivity and Born charges with their ground state (24 atoms, 24 k-points, further k-points of its own for the field's response, spin-polarised): 29 s on 16 vCPUs (AMD EPYC).", "phono3py and FourPhonon, phonon Boltzmann transport with three-phonon scattering and randomly sampled four-phonon processes, after a fit of force constants to given forces (24 atoms, 225 three-phonon q-points): 3.6 min on 16 vCPUs (AMD EPYC).", "Together these used 8.1 vCPU-hours."]}}